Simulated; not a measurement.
{"formula": "C6H4N4S3", "space_group": "P2_1/c", "property": "electric field gradients and quadrupole couplings", "method": {"name": "r²SCAN+rVV10", "program": "dft", "known_error": "In our tests on 74 crystals, 83 quadrupole couplings of various elements lay typically 10% from the measured ones, and within 25% four times in five, though small ones can be far off."}, "notes": ["The gradients are for atoms at rest. Vzz is the tensor's principal value of largest size. A coupling is the size of eQVzz/h, for the isotope's tabulated quadrupole moment Q (Stone, IAEA, INDC(NDS)-0833, 2021). A site's number counts its element's sites in the structure's order.", "Our tests had no ²H, and no ¹⁴N in a molecule. Where water or a CH₃, NH₃ or NH₄ group turns, a measured coupling is an average, and can be far smaller.", "The remaining notes are on the crystal's structure and ground state.", "In a crystal of molecules, the gap in r²SCAN+rVV10 was typically 35 to 45% narrower than by G₀W₀ in our tests."], "caution": "Some of these results are doubtful; see the notes after them.", "values": {"sites": {"C1": {"Vzz_1e21_V_per_m2": -1.23, "asymmetry": 0.25}, "C2": {"Vzz_1e21_V_per_m2": -1.14, "asymmetry": 0.6}, "C3": {"Vzz_1e21_V_per_m2": 2.67, "asymmetry": 0.98}, "C4": {"Vzz_1e21_V_per_m2": 2.84, "asymmetry": 0.95}, "C5": {"Vzz_1e21_V_per_m2": -3.79, "asymmetry": 0.06}, "C6": {"Vzz_1e21_V_per_m2": -3.73, "asymmetry": 0.05}, "H1": {"Vzz_1e21_V_per_m2": 2.61, "asymmetry": 0.05, "isotope": "2H", "quadrupole_coupling_size_MHz": 0.18, "highest_NQR_line_MHz": 0.137}, "H2": {"Vzz_1e21_V_per_m2": 2.68, "asymmetry": 0.05, "isotope": "2H", "quadrupole_coupling_size_MHz": 0.185, "highest_NQR_line_MHz": 0.141}, "H3": {"Vzz_1e21_V_per_m2": 2.56, "asymmetry": 0.05, "isotope": "2H", "quadrupole_coupling_size_MHz": 0.177, "highest_NQR_line_MHz": 0.135}, "H4": {"Vzz_1e21_V_per_m2": 2.65, "asymmetry": 0.05, "isotope": "2H", "quadrupole_coupling_size_MHz": 0.183, "highest_NQR_line_MHz": 0.14}, "N1": {"Vzz_1e21_V_per_m2": -8.43, "asymmetry": 0.67, "Vzz_axis": "at 46° to its shortest bond (to C)", "isotope": "14N", "quadrupole_coupling_size_MHz": 4.17, "highest_NQR_line_MHz": 3.83}, "N2": {"Vzz_1e21_V_per_m2": -8.74, "asymmetry": 0.58, "Vzz_axis": "at 45° to its shortest bond (to C)", "isotope": "14N", "quadrupole_coupling_size_MHz": 4.32, "highest_NQR_line_MHz": 3.87}, "N3": {"Vzz_1e21_V_per_m2": -7.63, "asymmetry": 0.11, "Vzz_axis": "towards a neighbouring C", "isotope": "14N", "quadrupole_coupling_size_MHz": 3.77, "highest_NQR_line_MHz": 2.93}, "N4": {"Vzz_1e21_V_per_m2": -8.01, "asymmetry": 0.1, "Vzz_axis": "towards a neighbouring C", "isotope": "14N", "quadrupole_coupling_size_MHz": 3.96, "highest_NQR_line_MHz": 3.07}, "S1": {"Vzz_1e21_V_per_m2": -25.5, "asymmetry": 0.75, "isotope": "33S", "quadrupole_coupling_size_MHz": 42.8, "highest_NQR_line_MHz": 23.3}, "S2": {"Vzz_1e21_V_per_m2": 17.0, "asymmetry": 0.7, "isotope": "33S", "quadrupole_coupling_size_MHz": 28.5, "highest_NQR_line_MHz": 15.3}, "S3": {"Vzz_1e21_V_per_m2": -26.5, "asymmetry": 0.71, "isotope": "33S", "quadrupole_coupling_size_MHz": 44.5, "highest_NQR_line_MHz": 24.1}}}, "structure": {"cell": {"a": 8.421, "b": 14.011, "c": 7.743, "beta": 103.85}, "sites": [["C", "4e", 0.0598, 0.2241, 0.1404], ["C", "4e", 0.2115, 0.1345, 0.7268], ["C", "4e", 0.2073, 0.6413, 0.5619], ["C", "4e", 0.294, 0.5405, 0.131], ["C", "4e", 0.3058, -0.0007, 0.4627], ["C", "4e", 0.3191, 0.6941, 0.4824], ["H", "4e", 0.169, 0.5645, 0.1226], ["H", "4e", 0.1797, 0.682, 0.6712], ["H", "4e", 0.2623, 0.5732, 0.6134], ["H", "4e", 0.3787, 0.6003, 0.1673], ["N", "4e", 0.0151, 0.6996, 0.9364], ["N", "4e", 0.0722, 0.1183, 0.6134], ["N", "4e", 0.3158, 0.0333, 0.3299], ["N", "4e", 0.4078, 0.7345, 0.4149], ["S", "4e", 0.0196, 0.6095, 0.4004], ["S", "4e", 0.2488, 0.2461, 0.2825], ["S", "4e", 0.3565, 0.047, 0.8091]], "relaxed_in": "r²SCAN+rVV10", "starting_structure": "a measured one from the Crystallography Open Database"}, "ground_state": {"method": "r²SCAN+rVV10", "program": "dft", "energy_above_hull_meV_per_atom": 361, "magnetic_order": "none"}, "notes_on_the_results": {"notes": ["By Löwdin's projections, N1's p orbital along the axis of Vzz holds 1.53 electrons, and the two across it 1.12 each on average; N2's p orbital along the axis of Vzz holds 1.53 electrons, and the two across it 1.11 each on average; N4's p orbital along the axis of Vzz holds 1.50 electrons, and the two across it 1.11 each on average. These counts move charge from anions to cations, so they compare only between sites with like neighbours, and to about 0.03 electron. In our tests such counts followed large changes of a gradient, but not always those of about 10%.", "Where the asymmetry is near 1, Vzz's sign and axis say little."]}, "run_times": {"this_property": ["r²SCAN+rVV10 single point with electric field gradients (68 atoms, 48 k-points): 21 s on 16 vCPUs (AMD EPYC).", "r²SCAN+rVV10 single point (68 atoms, 48 k-points): 59 s on 16 vCPUs (Intel Xeon).", "Together these used 21 vCPU-minutes."]}}